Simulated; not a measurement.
{"formula": "Ba5SeS4", "space_group": "Immm", "property": "Seebeck coefficient against doping and temperature", "of": {"carriers": "electrons"}, "method": {"name": "Boltzmann equation at a constant relaxation time, on HSE06's bands with spin–orbit coupling, as our own script fitted them to its levels and r²SCAN's", "program": "The DFT code and BoltzTraP2 26.3.1", "known_error": "In our only tests with gaps over 1 eV in r²SCAN, on three oxides and TiCoSb, whose gaps reach 2.2 eV, it fell short of all 14 measured coefficients, typically by a third. Our checks add no k-points between the lines that a note describes, so a value can occasionally be off by several times what they show, above all where many bands cross near an edge, as in a supercell."}, "notes": ["Each mass is that of one parabolic band with as many electrons and the same conductivity or Seebeck coefficient.", "The values without an axis are for grains of all orientations side by side.", "While one sign of carrier conducts, the coefficient depends on how the relaxation time changes with energy, and not on its length. The second set of values has scattering in proportion to the density of states, which in doped crystals missed measurements by more, nearly always falling short, and sometimes had the wrong sign.", "The highest power factor is sought among the dopings of 10¹⁷ to 10²¹ per cm³ that give the coefficient the carriers' own sign, and leave the Fermi level within 0.5 eV of the gap.", "Doping only moves the Fermi level in the static crystal's bands, which is crude at 10²¹ per cm³. Phonon drag and polarons are left out, and whether the crystal can be so doped or so heated isn't calculated.", "The remaining notes are on the crystal's structure and ground state.", "The gap in r²SCAN+rVV10 is typically 20 to 30% too narrow, by our tests."], "structure": {"cell": {"a": 4.548, "b": 6.44, "c": 22.755}, "sites": [["Ba", "2a", 0, 0, 0], ["Ba", "4i", 0, 0, 0.1993], ["Ba", "4i", 0, 0, 0.3964], ["Se", "2d", 0.5, 0, 0.5], ["S", "4j", 0.5, 0, 0.1005], ["S", "4j", 0.5, 0, 0.2984]], "relaxed_in": "r²SCAN+rVV10", "starting_structure": "a calculated one from the Alexandria database"}, "values": {"net_doping_per_cm3": [1e+18, 1e+19, 1e+20, 1e+21], "seebeck_coefficient_microvolt_per_K": {"300 K": [-498, -302, -125, -33], "600 K": [-588, -391, -202, -63], "900 K": [-642, -444, -251, -90]}, "seebeck_coefficient_with_scattering_by_density_of_states_microvolt_per_K": {"300 K": [-454, -260, -94, -20], "600 K": [-543, -346, -161, -40], "900 K": [-596, -398, -207, -60]}, "seebeck_coefficient_by_axis_microvolt_per_K": {"a": {"300 K": [-501, -304, -127, -32], "600 K": [-589, -391, -201, -62], "900 K": [-641, -443, -249, -89]}, "b": {"300 K": [-499, -303, -126, -33], "600 K": [-588, -390, -201, -63], "900 K": [-641, -443, -250, -91]}, "c": {"300 K": [-493, -297, -121, -34], "600 K": [-587, -390, -203, -65], "900 K": [-644, -446, -254, -91]}}, "conductivity_over_relaxation_time_1e18_per_ohm_m_s": {"300 K": [0.064, 0.64, 6.2, 59], "600 K": [0.062, 0.62, 6.1, 59], "900 K": [0.061, 0.61, 6.0, 58]}, "conductivity_over_relaxation_time_by_axis_1e18_per_ohm_m_s": {"a": {"300 K": [0.064, 0.64, 6.4, 59], "600 K": [0.063, 0.63, 6.3, 59], "900 K": [0.062, 0.62, 6.2, 58]}, "b": {"300 K": [0.066, 0.66, 6.5, 61], "600 K": [0.064, 0.64, 6.4, 60], "900 K": [0.063, 0.63, 6.3, 60]}, "c": {"300 K": [0.061, 0.6, 5.6, 57], "600 K": [0.057, 0.57, 5.6, 57], "900 K": [0.056, 0.56, 5.6, 56]}}, "fermi_level_above_the_conduction_band_bottom_eV": {"300 K": [-0.08, -0.02, 0.07, 0.34], "600 K": [-0.22, -0.1, 0.04, 0.33], "900 K": [-0.39, -0.2, -0.01, 0.32]}, "conductivity_mass_in_electron_masses": {"300 K": [0.44, 0.44, 0.46, 0.48], "600 K": [0.46, 0.46, 0.46, 0.48], "900 K": [0.46, 0.47, 0.47, 0.48]}, "seebeck_mass_in_electron_masses": {"300 K": [1.0, 1.0, 1.0, 1.1], "600 K": [1.0, 1.0, 1.0, 1.1], "900 K": [1.1, 1.1, 1.1, 1.1]}, "highest_power_factor_over_relaxation_time_1e10_W_per_m_K2_s": {"300 K": 9.7, "600 K": 28, "900 K": 51}, "doping_at_that_power_factor_per_cm3": {"300 K": 9e+19, "600 K": 3e+20, "900 K": 5e+20}, "seebeck_coefficient_at_that_power_factor_microvolt_per_K": {"300 K": -135, "600 K": -124, "900 K": -132}, "gap_of_these_bands_eV": 2.91}, "ground_state": {"method": "r²SCAN+rVV10", "program": "dft", "energy_above_hull_meV_per_atom": 4, "magnetic_order": "none"}, "notes_on_the_results": {"notes": ["The bands are r²SCAN's, corrected by a fit to HSE06's own levels at 40 k-points. Near the edges the fit misses a point that is left out of it by about 3 meV, on average.", "The bands have a gap of 2.91 eV, against a gap of 2.39 eV in r²SCAN with spin–orbit coupling.", "Within 0.3 eV of their bottom, the conduction bands have minima at the zone-boundary point k = (0.5, 0, 0.5) (2 valleys), at the zone-boundary point k = (0, 0, 1) (one valley) and at a point near k = (0.44, 0, 0.01) (2 valleys, 0.12 eV higher). Here k is in the reciprocal axes of the conventional cell. Valleys with a barrier of under 15 meV between them count as one. Where two bands cross, the interpolation can make the crossing look like a valley.", "The sums count the calculated bands' states within 1.2 eV of the band edges, with BoltzTraP2's limit on the Fermi function's argument (fd._FD_XMAX) set to 60. For the second set, our script finds the mean squared velocity at each energy in bins of 0.005 meV, on up to eight randomly shifted k-meshes.", "BoltzTraP2 interpolated the bands from 848 k-points that symmetry leaves distinct, and misses further points near the edges by about 1 meV. The crystal's lattice planes lie up to 11.4 Å apart, so each k-point near a band edge was put on a line of 16 across the zone, at right angles to those planes. As a check, the sums were repeated with lines of half as many, and with a Fourier series that is smoother from one line to the next, each time with other random shifts. That changes the given tables of Seebeck coefficients and conductivities by 2% or less, with a coefficient's size taken as at least 86 μV/K and at most 500."]}, "run_times": {"this_property": ["r²SCAN single point, 2 runs (10 atoms): 11 s (25 k-points) and 19 s (120 k-points) on 4 vCPUs (AMD EPYC).", "r²SCAN single point with band energies, 2 runs (10 atoms, 25 k-points): 11 s (bands at 20 k-points) and 16 s (bands at 52 k-points) on 4 vCPUs (AMD EPYC).", "r²SCAN+SOC single point with band energies, 5 runs (10 atoms, 25 k-points): from 8 s (bands at 6 k-points) to 42 s (bands at 114 k-points) on 16 vCPUs (AMD EPYC), summing to 2.1 min.", "Gaussian-process model of a hybrid's correction to the bands, 3 runs: 2 s each on 4 vCPUs (AMD EPYC), summing to 6 s.", "HSE06+SOC single point with band energies, 2 runs (10 atoms, 15 k-points, light settings): 94 s (bands at 15 k-points) and 99 s (bands at 19 k-points) on 16 vCPUs (AMD EPYC).", "r²SCAN+SOC single point with band energies, 4 runs (10 atoms, 25 k-points): from 45 s (bands at 145 k-points) to 2.6 min (bands at 144 k-points) on 16 vCPUs (Intel Xeon), summing to 6.1 min.", "BoltzTraP2, band interpolation and Boltzmann transport, 3 runs (10 atoms, 17 bands): from 14 s (444 irreducible k-points) to 24 s (848 irreducible k-points) on 4 vCPUs (AMD EPYC), summing to 56 s.", "BoltzTraP2, band interpolation and search for valleys (10 atoms, 17 bands, 277 irreducible k-points): 3 s on 4 vCPUs (AMD EPYC).", "Together these used 3.2 vCPU-hours."]}}